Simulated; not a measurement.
{"formula": "ScMg3Pt12", "space_group": "P4/mmm", "property": "relaxed structure and formation energy", "method": {"name": "r²SCAN", "program": "our DFT code", "known_error": "On alloys and other crystals with few anions or none in our tests, it missed measured formation enthalpies by 0.05 eV per atom and volumes by 1.5% on average. Its competing phases and elements may have used any of our builds. Put on one zero, their energies agreed within 0.13 meV per atom in nine of ten, but about one magnetic run in fifty ended in another state."}, "notes": ["A learned potential took the relaxation's first steps, and DFT finished it. No distortion of lower symmetry was looked for, except any that an order of spins or orbitals brings, so the crystal may be unstable against one.", "The values with spin–orbit coupling rest on a further run, with no atom moved. All the others leave it out. In our tests on six compounds, our DFT code and VASP differed by 0.01 eV per atom on average in the coupling's effect on the formation energy.", "The hull is built from a list of measured and predicted phases of these elements, in the same method. Most of those were relaxed by a learned potential and then loosely by DFT, which in a few left the potential's cell as it was.", "In our tests the cohesive energies of 22 transition metals missed by 0.4 eV per atom on average, and a compound carries its elements' errors in proportion.", "The states at the Fermi level are averaged over about 0.1 eV.", "A label such as Mg1 counts that element's sites, in the structure's order.", "The formation energy is relative to hcp Sc (ferromagnetic in r²SCAN, unlike the real metal; the moments lower that metal by about 40 meV per Sc atom), hcp Mg and fcc Pt.", "Our list of phases has no other structure of this formula, so none was compared."], "structure": {"cell": {"a": 3.941, "c": 15.76}, "sites": [["Sc", "1a", 0, 0, 0], ["Mg", "1b", 0, 0, 0.5], ["Mg", "2g", 0, 0, 0.2522], ["Pt", "1c", 0.5, 0.5, 0], ["Pt", "1d", 0.5, 0.5, 0.5], ["Pt", "2h", 0.5, 0.5, 0.2512], ["Pt", "4i", 0, 0.5, 0.1268], ["Pt", "4i", 0, 0.5, 0.3757]], "relaxed_in": "r²SCAN", "before_relaxation": {"source": "a guess, made by putting other elements into another crystal's structure, and relaxing or resizing it with learned potentials", "space_group": "P4/mmm", "cell": {"a": 3.947, "c": 15.743}, "sites": [["Sc", "1a", 0, 0, 0], ["Mg", "1b", 0, 0, 0.5], ["Mg", "2g", 0, 0, 0.2527], ["Pt", "1c", 0.5, 0.5, 0], ["Pt", "1d", 0.5, 0.5, 0.5], ["Pt", "2h", 0.5, 0.5, 0.2517], ["Pt", "4i", 0, 0.5, 0.1273], ["Pt", "4i", 0, 0.5, 0.3758]]}}, "values": {"formation_energy_eV_per_atom": -0.749, "energy_above_hull_meV_per_atom": 2, "cohesive_energy_eV_per_atom": 5.58, "band_gap_eV": 0.0, "states_at_fermi_level_per_eV_per_atom": 0.85, "unenhanced_sommerfeld_coefficient_mJ_per_K2_per_mol_of_atoms": 1.99, "density_g_per_cm3": 16.68, "volume_Å3_per_atom": 15.3, "magnetic_order": "none", "formation_energy_with_spin_orbit_eV_per_atom": -0.719, "band_gap_with_spin_orbit_eV": 0.0, "states_at_fermi_level_with_spin_orbit_per_eV_per_atom": 0.87, "dimensions_of_bonding": 3, "is_polar": false, "nearest_neighbours_Å": {"Mg–Pt": 2.77, "Pt–Pt": 2.78, "Sc–Pt": 2.79}, "neighbours": {"Sc": "12 Pt (4 at 2.79 and 8 at 2.81 Å) [cuboctahedron]", "Mg1 and Mg2": "12 Pt at 2.77 to 2.79 Å [cuboctahedron]", "Pt1": "4 Sc at 2.79 Å and 8 Pt at 2.81 Å [cuboctahedron]", "Pt2, Pt3 and Pt5": "8 Pt at 2.78 to 2.79 Å and 4 Mg at 2.77 to 2.79 Å [cuboctahedron]", "Pt4": "8 Pt (2 at 2.78, 4 at 2.79 and 2 at 2.81 Å), 2 Mg at 2.79 Å and 2 Sc at 2.81 Å [cuboctahedron]"}, "shortest_distances_of_other_pairs_Å": {"Mg–Mg": 3.91, "Sc–Sc": 3.94, "Sc–Mg": 3.97}, "lowest_mixture_of_other_formulas": [{"formula": "ScMgPt6", "space_group": "P4/mmm", "share_of_atoms": 0.5, "formation_energy_eV_per_atom": -0.877, "structure_is_from": "Alexandria"}, {"formula": "MgPt3", "space_group": "Pm-3m", "share_of_atoms": 0.5, "formation_energy_eV_per_atom": -0.625, "structure_is_from": "the Materials Project"}], "energy_above_that_mixture_meV_per_atom": 2}, "notes_on_the_results": {"notes": ["The relaxed crystal is itself among the listed phases, one built by analogy with a form of ScMg₃Pd₁₂.", "No lower state came from starting with parallel or opposed spins."]}, "run_times": {"relaxation_and_ground_state": ["The learned potential PET-MAD, first guess at the structure, which DFT may not use (16 atoms): 12 s on 4 vCPUs (Intel Xeon).", "Our DFT code, r²SCAN single point, 2 runs (16 atoms): 22 s (32 k-points, spin-polarised) and 25 s (243 k-points, light settings) on 4 vCPUs (Intel Xeon).", "Our DFT code, r²SCAN single point, 21 runs (16 atoms): from 9 s (243 k-points, spin-polarised, light settings) to 30 s (864 k-points) on 16 vCPUs (Intel Xeon), summing to 6.1 min.", "Our DFT code, r²SCAN relaxation (16 atoms, 196 k-points, 4 steps): 10 s on 16 vCPUs (Intel Xeon).", "Our DFT code, r²SCAN single point with band energies (16 atoms, 196 k-points, bands at 111 k-points): 25 s on 16 vCPUs (Intel Xeon).", "Our DFT code, r²SCAN single point with density of states (16 atoms, 98 k-points, 784-point k-mesh for the density of states): 12 s on 16 vCPUs (Intel Xeon).", "Our DFT code, r²SCAN+SOC single point with density of states (16 atoms, 98 k-points, 784-point k-mesh for the density of states): 62 s on 16 vCPUs (Intel Xeon).", "Together these used 2.2 vCPU-hours."]}}